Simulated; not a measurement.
{"formula": "ZrZnGe", "space_group": "I4/mmm", "property": "relaxed structure and formation energy", "method": {"name": "r²SCAN", "program": "dft", "known_error": "On alloys and other crystals with few anions or none in our tests, it missed measured formation enthalpies by 0.05 eV per atom and volumes by 1.5% on average. Its competing phases and elements may have used one too. Put on one zero, their energies agreed within 0.13 meV per atom in nine of ten, but about one magnetic run in fifty ended in another state."}, "notes": ["A learned potential took the relaxation's first steps, and DFT finished it. No distortion of lower symmetry was looked for, except any that an order of spins or orbitals brings, so the crystal may be unstable against one.", "The hull is built from a list of measured and predicted phases of these elements, in the same method. Most of those were relaxed by a learned potential and then loosely by DFT, which in a few left the potential's cell as it was.", "In our tests the cohesive energies of 22 transition metals missed by 0.4 eV per atom on average, and a compound carries its elements' errors in proportion.", "The states at the Fermi level are averaged over about 0.1 eV.", "The formation energy is relative to ω-Zr (lower in r²SCAN than its usual form), hcp Zn and diamond Ge."], "caution": "Some of these results are doubtful; see the notes after them.", "structure": {"cell": {"a": 3.89, "c": 13.758}, "sites": [["Zr", "4e", 0, 0, 0.1629], ["Zn", "4c", 0, 0.5, 0], ["Ge", "4e", 0, 0, 0.3601]], "relaxed_in": "r²SCAN", "before_relaxation": {"source": "a guess, made by putting other elements into another crystal's structure, and relaxing or resizing it with learned potentials", "space_group": "I4/mmm", "cell": {"a": 3.876, "c": 13.778}, "sites": [["Zr", "4e", 0, 0, 0.1654], ["Zn", "4c", 0, 0.5, 0], ["Ge", "4e", 0, 0, 0.3637]]}}, "values": {"formation_energy_eV_per_atom": -0.601, "energy_above_hull_meV_per_atom": 0, "cohesive_energy_eV_per_atom": 4.28, "band_gap_eV": 0.0, "states_at_fermi_level_per_eV_per_atom": 0.36, "unenhanced_sommerfeld_coefficient_mJ_per_K2_per_mol_of_atoms": 0.85, "density_g_per_cm3": 7.31, "volume_Å3_per_atom": 17.35, "magnetic_order": "none", "dimensions_of_bonding": 3, "is_polar": false, "nearest_neighbours_Å": {"Zr–Ge": 2.71, "Zn–Ge": 2.74}, "neighbours": {"Zr": "5 Ge (1 at 2.71 and 4 at 2.77 Å), 4 Zn at 2.97 Å and 4 Zr at 3.65 Å", "Zn": "4 Ge at 2.74 Å, 4 Zn at 2.75 Å and 4 Zr at 2.97 Å [cuboctahedron]", "Ge": "5 Zr (1 at 2.71 and 4 at 2.77 Å) and 4 Zn at 2.74 Å"}, "shortest_distances_of_other_pairs_Å": {"Ge–Ge": 3.85}, "lowest_mixture_of_other_formulas": [{"formula": "ZrGe", "space_group": "Pnma", "share_of_atoms": 0.556, "formation_energy_eV_per_atom": -0.875, "structure_is_from": "the Materials Project"}, {"formula": "ZrZn12", "space_group": "I4/mmm", "share_of_atoms": 0.361, "formation_energy_eV_per_atom": -0.151, "structure_is_from": "Alexandria"}, {"formula": "ZrGe2", "space_group": "Cmcm", "share_of_atoms": 0.083, "formation_energy_eV_per_atom": -0.625, "structure_is_from": "the Materials Project"}], "energy_above_that_mixture_meV_per_atom": -9}, "notes_on_the_results": {"notes": ["Learned potentials relaxed some other structures of this formula and put them higher, and DFT didn't calculate them, so one may still be lower. The nearest are in space groups Pnma and P-62m, and are estimated to lie about 50 and 215 meV per atom higher.", "The relaxed crystal is itself among the listed phases, one built by analogy with a form of HfCuGe.", "No lower state came from starting with parallel spins."]}, "run_times": {"relaxation_and_ground_state": ["The learned potential PET-MAD, first guess at the structure, which DFT may not use (6 atoms): 9 s on 4 vCPUs (Intel Xeon).", "r²SCAN single point, 5 runs (6 atoms): from 7 s (400 k-points, light settings) to 14 s (972 k-points) on 4 vCPUs (AMD EPYC), summing to 57 s.", "r²SCAN relaxation (6 atoms, 400 k-points, 6 steps): 18 s on 4 vCPUs (AMD EPYC).", "r²SCAN single point with band energies (6 atoms, 400 k-points, bands at 184 k-points): 16 s on 4 vCPUs (AMD EPYC).", "Together these used 6.7 vCPU-minutes."]}}